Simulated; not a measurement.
{"material": "amorphous B₅₉Li₂₅Y₁₆ oxide", "family": "silicate glasses and oxynitrides", "design": {"base": "B", "second": "Y", "second_percent": 16, "third": "Li", "third_percent": 25, "fourth": null, "fourth_percent": 0, "nitrogen": 0}, "nominal_atomic_percent": {"B": 26.22, "Li": 11.11, "O": 55.56, "Y": 7.11}, "method": "One cell of this glass, which learned potentials quenched from the melt and DFT then relaxed. One cell's values scatter about the glass's. Springs kept the hot anions from pairing. So fast a quench leaves more disorder than a real glass has, and the composition may really crystallise or unmix. VASP then calculated the cells in r²SCAN+rVV10 at one k-point, without spin. A cell counts as relaxed if no force is over 0.15 eV/Å. A learned potential proposes how the ions follow a strain or a field, and directions in which it slides are pinned. That can leave one cell's modulus a fifth too high. The moduli are Voigt's averages, an upper bound. Neighbours are counted within 1.32 times the cation's usual distance to its three nearest anions, and their means are over the cations. The mean bond length averages each kind of bond's median. The formation energy is from the elements' crystals and molecules, whose runs had their own cutoff and k-meshes, with no correction. The electrons' responses are plain r²SCAN's. The spectrum is of independent electrons on a finer mesh, with the empty bands raised by HSE06's shift. Tauc's line is fitted where α is 30,000 to 200,000 per cm, and no gap is given where it ends well below the cells' lowest transitions. The index is at 633 nm, from ε∞ in a finite field, with that spectrum's dispersion.", "check_against_measurements": {"summary": "Against measurements on dense films and bulk glasses of oxides and oxynitrides, this method's mean error, and its root-mean-square error in a change, were: density 1% low and 5% (45 cases); Young's modulus 18% low and 21% (29 cases); index 1% high and 3% (34 cases); dielectric constant κ 3% low and 37% (76 cases); Tauc gap 13% low and 23% (31 cases, and 1 with no value). Over amorphous materials of all sorts, they were 1% high and 2% for 50 bond lengths, and 1% high and 13% for 53 coordination numbers. No formation energy or thermal conductivity was compared.", "properties": {"density": {"bar": "met", "least_change_taken_as_resolved": "12%"}, "Young's modulus": {"bar": "missed, with an error in a change of 21% (23% among films), against a bar of 11% and 64% for predicting no change", "least_change_taken_as_resolved": "26%"}, "refractive index": {"bar": "missed, with an error in a change of 4.1% among films, against a bar of 3.5% and 19% for predicting no change", "least_change_taken_as_resolved": "7%"}, "dielectric constant κ": {"bar": "missed, with an error in a change of 37% (45% among films), against a bar of 15% and 90% for predicting no change", "least_change_taken_as_resolved": "57%"}, "Tauc gap": {"bar": "missed, with an error in a change of 23%, against a bar of 9% and 39% for predicting no change", "least_change_taken_as_resolved": "26%"}, "mean bond length": {"bar": "missed, with an error in a change of 2.7% among films, against a bar of 2% and 22% for predicting no change", "least_change_taken_as_resolved": "4%"}, "mean coordination number": {"bar": "missed, with an error in a change of 13% (15% among films), against a bar of 10% and 69% for predicting no change", "least_change_taken_as_resolved": "17%"}}}, "atoms_in_the_cell": {"B": 26, "Li": 11, "O": 55, "Y": 7}, "density_g_per_cm3": 2.904, "youngs_modulus_gpa": 76.252, "mean_coordination": 4.159, "mean_bond_length_angstrom": 1.829, "formation_energy_ev_per_atom": -2.793, "static_dielectric_constant": 8.194, "refractive_index": 1.642, "tauc_gap_ev": 6.609, "bulk_modulus_gpa": 55.076, "shear_modulus_gpa": 30.038, "electronic_dielectric_constant": 2.657, "hse06_gap_between_levels_at_gamma_ev": 6.354, "failures": [], "structure_from_the_learned_potential": {"cubic_cell_side_angstrom": 10.263, "positions_angstrom": {"B": [[9.801, 4.043, 0.566], [8.845, 1.612, 3.563], [0.246, 2.082, 6.773], [1.564, 6.927, 1.32], [3.919, 2.899, 3.765], [3.545, 6.75, 10.014], [2.109, 8.61, 4.378], [5.826, 2.123, 9.289], [9.55, 5.326, 4.533], [7.761, 5.328, 6.151], [3.245, 2.547, 1.533], [9.036, 0.375, 5.801], [3.571, 4.507, 7.231], [6.835, 8.96, 1.542], [3.67, 0.931, 9.978], [4.196, 10.117, 4.227], [9.99, 5.92, 9.135], [5.893, 6.882, 2.124], [1.506, 5.418, 3.38], [7.201, 0.182, 9.862], [3.28, 9.011, 8.941], [6.438, 7.307, 6.872], [10.224, 1.619, 1.44], [9.393, 0.145, 9.987], [1.327, 0.723, 10.056], [6.173, 4.027, 6.613]], "Li": [[7.997, 2.627, 7.623], [3.989, 8.792, 6.399], [4.561, 9.97, 1.642], [3.666, 5.122, 1.866], [4.093, 3.936, 9.658], [1.292, 9.403, 2.167], [2.078, 7.076, 7.281], [9.38, 8.866, 4.266], [1.502, 1.712, 4.06], [0.752, 4.732, 6.747], [1.553, 3.344, 9.202]], "O": [[3.844, 1.395, 1.047], [6.653, 7.534, 8.212], [6.204, 2.64, 6.696], [6.826, 6.202, 1.351], [3.054, 3.65, 0.842], [2.655, 7.806, 5.336], [0.318, 3.06, 7.662], [0.614, 5.008, 4.348], [4.532, 5.871, 9.851], [8.631, 0.528, 4.459], [2.804, 5.283, 3.528], [0.96, 6.012, 2.226], [7.839, 2.488, 3.476], [4.935, 4.761, 6.892], [5.313, 6.164, 3.089], [9.135, 9.381, 6.22], [8.798, 6.498, 9.587], [2.874, 6.7, 0.979], [5.693, 8.22, 1.871], [3.143, 7.613, 9.015], [3.866, 2.678, 5.095], [1.184, 0.804, 1.163], [2.905, 2.479, 2.926], [10.041, 1.644, 2.897], [2.989, 9.578, 3.754], [0.331, 0.074, 9.344], [5.363, 7.58, 6.16], [6.486, 9.997, 0.651], [1.251, 1.553, 6.005], [0.873, 8.581, 3.848], [3.04, 9.578, 7.762], [0.751, 7.887, 0.892], [5.15, 3.282, 3.237], [6.992, 1.33, 9.179], [0.28, 6.479, 8.032], [8.729, 5.862, 3.595], [4.661, 1.416, 9.028], [9.114, 5.008, 5.787], [9.188, 1.508, 6.565], [7.34, 4.654, 7.418], [5.15, 0.233, 3.357], [8.049, 8.675, 1.994], [6.714, 4.683, 5.293], [7.639, 6.793, 6.258], [4.428, 0.136, 5.561], [8.684, 4.486, 1.159], [0.19, 2.878, 0.763], [2.703, 5.384, 6.677], [0.235, 4.856, 9.856], [3.641, 9.706, 10.075], [2.336, 1.323, 9.383], [8.338, 9.701, 9.411], [9.114, 0.9, 0.794], [3.224, 3.495, 8.032], [5.937, 3.41, 9.611]], "Y": [[9.114, 6.811, 1.588], [3.232, 1.468, 7.016], [4.142, 6.1, 5.073], [7.009, 4.494, 2.95], [6.03, 1.72, 4.718], [8.849, 7.998, 7.848], [6.637, 5.52, 9.427]]}}, "structure_relaxed_by_dft": {"cubic_cell_side_angstrom": 10.207, "positions_angstrom": {"B": [[9.684, 4.047, 0.5], [8.75, 1.624, 3.501], [0.194, 2.122, 6.869], [1.553, 6.925, 1.339], [3.84, 2.94, 3.725], [3.562, 6.707, 10.0], [2.152, 8.528, 4.296], [5.839, 2.113, 9.245], [9.478, 5.038, 4.404], [7.723, 5.143, 6.078], [3.166, 2.509, 1.537], [8.961, 0.394, 5.758], [3.525, 4.51, 7.252], [6.825, 8.996, 1.68], [3.68, 0.91, 9.932], [4.226, 10.067, 4.128], [9.963, 5.945, 9.084], [5.849, 6.906, 2.134], [1.469, 5.244, 3.281], [7.2, 0.184, 9.857], [3.313, 8.932, 8.878], [6.431, 7.183, 6.729], [10.169, 1.629, 1.436], [9.364, 0.102, 9.927], [1.34, 0.706, 9.977], [6.079, 3.933, 6.667]], "Li": [[8.211, 2.7, 7.768], [4.025, 8.74, 6.285], [4.491, 9.88, 1.676], [3.679, 5.098, 1.831], [4.094, 3.914, 9.654], [1.418, 9.458, 2.199], [2.077, 7.085, 7.169], [9.294, 8.942, 4.08], [1.332, 2.292, 4.19], [0.729, 4.684, 6.862], [1.576, 3.341, 9.316]], "O": [[3.823, 1.383, 1.058], [6.63, 7.434, 8.074], [5.98, 2.55, 6.777], [6.808, 6.291, 1.336], [2.954, 3.612, 0.837], [2.67, 7.722, 5.271], [0.117, 3.043, 7.833], [0.568, 4.612, 4.134], [4.561, 5.825, 9.903], [8.482, 0.603, 4.447], [2.766, 5.177, 3.482], [0.927, 5.99, 2.222], [7.752, 2.496, 3.323], [4.91, 4.777, 6.965], [5.238, 6.107, 3.02], [9.096, 9.328, 6.119], [8.794, 6.569, 9.54], [2.863, 6.686, 1.008], [5.673, 8.256, 1.99], [3.175, 7.533, 8.964], [3.826, 2.824, 5.074], [1.195, 0.849, 1.135], [2.822, 2.444, 2.931], [9.976, 1.633, 2.894], [3.115, 9.389, 3.596], [0.352, 0.031, 9.273], [5.386, 7.499, 5.986], [6.509, 9.989, 0.735], [1.262, 1.756, 6.103], [0.899, 8.581, 3.813], [3.093, 9.498, 7.693], [0.752, 7.898, 0.914], [5.05, 3.299, 3.138], [7.006, 1.322, 9.15], [0.282, 6.431, 7.931], [8.676, 5.647, 3.491], [4.675, 1.396, 8.994], [9.065, 4.768, 5.678], [9.129, 1.496, 6.553], [7.323, 4.515, 7.386], [5.212, 0.31, 3.319], [8.034, 8.693, 2.172], [6.625, 4.493, 5.267], [7.633, 6.613, 6.156], [4.351, 0.187, 5.465], [8.47, 4.456, 0.925], [0.148, 2.92, 0.806], [2.658, 5.347, 6.636], [0.256, 4.899, 9.835], [3.655, 9.627, 10.027], [2.354, 1.294, 9.306], [8.297, 9.597, 9.378], [9.079, 0.885, 0.774], [3.161, 3.507, 8.059], [5.927, 3.392, 9.626]], "Y": [[9.05, 6.829, 1.599], [3.304, 1.493, 6.998], [4.118, 5.973, 5.024], [6.897, 4.441, 2.778], [5.994, 1.82, 4.701], [8.807, 7.946, 7.725], [6.668, 5.483, 9.391]]}}, "run_times": ["melt and quench on the learned potential PET-MAD-S 1.6 (with VASP's single points, to correct its pressure), 6 runs (99 atoms): 3,677 to 9,849 s each on 4 vCPUs (AMD EPYC, Intel Xeon).", "r²SCAN+rVV10 relaxation in VASP, 6 runs (99 atoms): 285 to 474 s each on 16 vCPUs (AMD EPYC, Intel Xeon).", "r²SCAN response to a field in VASP, 4 runs (99 atoms): 667 to 1,042 s each on 16 vCPUs (AMD EPYC, Intel Xeon).", "r²SCAN+rVV10 force constants in VASP, 4 runs (99 atoms): 358 to 979 s each on 16 vCPUs (AMD EPYC, Intel Xeon).", "r²SCAN+rVV10 elastic constants in VASP, 6 runs (99 atoms): 725 to 1,214 s each on 16 vCPUs (AMD EPYC, Intel Xeon).", "HSE06 levels in VASP, 4 runs (99 atoms): 133 to 229 s each on 16 vCPUs (AMD EPYC, Intel Xeon).", "r²SCAN optical spectrum in VASP, 4 runs (99 atoms): 317 to 560 s each on 16 vCPUs (AMD EPYC, Intel Xeon)."]}